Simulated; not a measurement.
{"formula": "AgCuF3", "space_group": "P6_3/mmc", "property": "refractive index and optical absorption", "method": {"name": "r²SCAN by independent particles, moved to HSE06's gap, without excitons, local fields, phonons or spin–orbit coupling", "program": "dft", "known_error": "We have no test on magnets, and in our tests on 54 other crystals with direct gaps over 1.2 eV, it missed the refractive index measured below the gap by 3% on average."}, "notes": ["The onsets share the error of HSE06's gap. In our tests on 44 magnetic insulators of 3d metals, HSE06 missed the measured gap, mostly an edge of absorption, by 0.7 eV on average, and was usually too wide.", "The remaining notes are on the crystal's structure and ground state.", "r²SCAN can choose the wrong magnetic order, or give one to a crystal that really has none."], "caution": "Some of these results are doubtful; see the notes after them.", "values": {"refractive_index_at_long_wavelengths": 1.73, "electronic_permittivity": 2.98, "refractive_index_at_589_nm": 1.81, "refractive_index_at_589_nm_by_polarisation": {"across c": 1.74, "along c": 1.95}, "birefringence_at_long_wavelengths": 0.148, "birefringence_at_589_nm": 0.21, "abbe_number": 8.1, "onset_of_direct_absorption_at_1_per_μm_eV": 2.94, "onset_above_band_gap_eV": 0.11, "onset_of_direct_absorption_at_10_per_μm_eV": 3.24, "direct_absorption_at_589_nm_per_μm": 0, "efficiency_of_an_ideal_solar_cell_0.5_μm_thick_by_direct_absorption_percent": 5.1}, "structure": {"cell": {"a": 3.567, "c": 12.639}, "sites": [["Ag", "2a", 0, 0, 0], ["Cu", "2c", "1/3", "2/3", 0.25], ["F", "2b", 0, 0, 0.25], ["F", "4f", "1/3", "2/3", 0.1036]], "relaxed_in": "r²SCAN", "starting_structure": "a calculated one from the Alexandria database"}, "ground_state": {"method": "r²SCAN", "program": "dft", "energy_above_hull_meV_per_atom": 56, "magnetic_order": "antiferromagnetic"}, "notes_on_the_results": {"notes": ["Every transition is moved up by 2.00 eV, which makes the least direct gap 2.83 eV, as in HSE06. That is also its band gap.", "The transition across r²SCAN's least direct gap is forbidden or nearly so: its Kane energy 2|p|²/m is under 0.01 eV. No transition at that point up to 3.0 eV higher has a mean Kane energy of 1 eV.", "Some polarisation reaches 1 per μm at 2.92 eV, and at 3.04 eV all of them do, a spread of 0.12 eV. By axis, it is first reached at 2.93 eV across c and 3.01 eV along c.", "Up to 10 eV, the mean ε₂, smoothed by 0.1 eV, has peaks of 3.9 at 3.4 eV, 1.0 at 4.2 eV, 0.93 at 5.1 eV and 2.1 at 8.1 eV.", "Sunlight (AM1.5G) offers 2.9 mA/cm² above the band gap of 2.83 eV, of which a film 500 nm thick on a mirror, with no reflection at its front, absorbs 2.2. With only the radiative loss of a perfect absorber with that gap, a film's efficiency would be 5.1%. That is as uncertain as the absorption near the edge.", "The shift exceeds the gap that it corrects, so the strength of the absorption near the edge is uncertain. Where that absorption is strong, the index is uncertain too, even at long wavelengths. In a magnet one shift for all transitions is crude, and those within an ion's own shell, which colour many such crystals, are missing.", "The order of its spins splits polarisations that the given structure makes alike, so the spread of the onsets is unsure, and the birefringence may owe something to that order.", "The remaining notes are on the crystal's structure and ground state.", "The crystal lies 56 meV per atom above another structure of this formula, one from the Materials Project in space group P-1.", "Without a U, the gap in r²SCAN of a compound with moments on an open d shell can be several times too narrow."]}, "run_times": {"this_property": ["HSE06 single point with band energies (20 atoms, 24 k-points, bands at 5 k-points, spin-polarised): 1.9 min on 16 vCPUs (Intel Xeon).", "r²SCAN single point with independent-particle optics (20 atoms, 216 k-points, 178 bands, k·p interpolation between the k-points, spin-polarised): 3.2 min on 16 vCPUs (Intel Xeon).", "r²SCAN single point with independent-particle optics (20 atoms, 216 k-points, 1 k-point for the optics, 26 empty bands, spin-polarised): 76 s on 16 vCPUs (Intel Xeon).", "Together these used 1.7 vCPU-hours."]}}